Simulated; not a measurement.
{"formula": "Ba4Ta2WO12", "space_group": "R3m", "property": "Seebeck coefficient against doping and temperature", "of": {"carriers": "electrons"}, "method": {"name": "Boltzmann equation at a constant relaxation time, on r²SCAN's bands with spin–orbit coupling", "program": "The DFT code and BoltzTraP2 26.3.1", "known_error": "In our only tests with gaps over 1 eV in r²SCAN, on three oxides and TiCoSb, whose gaps reach 2.2 eV, it fell short of all 14 measured coefficients, typically by a third. Our checks add no k-points between the lines that a note describes, so a value can occasionally be off by several times what they show, above all where many bands cross near an edge, as in a supercell."}, "notes": ["Each mass is that of one parabolic band with as many electrons and the same conductivity or Seebeck coefficient.", "While one sign of carrier conducts, the coefficient depends on how the relaxation time changes with energy, and not on its length. The second set of values has scattering in proportion to the density of states, which in doped crystals missed measurements by more, nearly always falling short, and sometimes had the wrong sign.", "Doping only moves the Fermi level in the static crystal's bands, which is crude at 10²¹ per cm³. Phonon drag and polarons are left out, and whether the crystal can be so doped or so heated isn't calculated.", "The remaining notes are on the crystal's structure and ground state.", "In a wide-gap oxide of Ti, V, Nb, Ta, Mo or W, the gap in r²SCAN is typically 0 to 15% below the measured edge of absorption, by our tests.", "With spin–orbit coupling a gap in r²SCAN is usually too narrow, so it needn't be nearer the real one than the gap without."], "caution": "Some of these results are doubtful; see the notes after them.", "values": {"net_doping_per_cm3": [1e+18, 1e+19, 1e+20, 1e+21], "seebeck_coefficient_microvolt_per_K": {"300 K": [-567, -369, -176, -54], "600 K": [-655, -457, -264, -118], "900 K": [-722, -524, -329, -160]}, "seebeck_coefficient_with_scattering_by_density_of_states_microvolt_per_K": {"300 K": [-528, -331, -144, 6], "600 K": [-602, -404, -208, -40], "900 K": [-656, -458, -261, -89]}, "seebeck_coefficient_by_axis_microvolt_per_K": {"a": {"300 K": [-569, -371, -178, -54], "600 K": [-656, -458, -264, -118], "900 K": [-723, -525, -330, -160]}, "c": {"300 K": [-494, -296, -103, -39], "600 K": [-582, -384, -192, -76], "900 K": [-652, -454, -260, -107]}}, "conductivity_over_relaxation_time_1e18_per_ohm_m_s": {"300 K": [0.016, 0.16, 1.5, 9.0], "600 K": [0.012, 0.12, 1.2, 8.6], "900 K": [0.0098, 0.098, 0.95, 7.9]}, "conductivity_over_relaxation_time_by_axis_1e18_per_ohm_m_s": {"a": {"300 K": [0.024, 0.24, 2.3, 13], "600 K": [0.018, 0.18, 1.8, 13], "900 K": [0.015, 0.15, 1.4, 12]}, "c": {"300 K": [0.0013, 0.013, 0.088, 0.17], "600 K": [0.00056, 0.0055, 0.046, 0.18], "900 K": [0.00031, 0.0031, 0.028, 0.16]}}, "fermi_level_above_the_conduction_band_bottom_eV": {"300 K": [-0.11, -0.05, 0.02, 0.16], "600 K": [-0.28, -0.16, -0.03, 0.14], "900 K": [-0.48, -0.3, -0.11, 0.1]}, "conductivity_mass_in_electron_masses": {"300 K": [1.7, 1.7, 1.8, 3.1], "600 K": [2.3, 2.3, 2.4, 3.3], "900 K": [2.9, 2.9, 3.0, 3.6]}, "seebeck_mass_in_electron_masses": {"300 K": [1.8, 1.8, 1.7, 1.8], "600 K": [1.8, 1.8, 1.8, 2.2], "900 K": [2.0, 2.0, 2.0, 2.2]}, "highest_power_factor_over_relaxation_time_1e10_W_per_m_K2_s": {"300 K": 4.8, "600 K": 12, "900 K": 20}, "doping_at_that_power_factor_per_cm3": {"300 K": 1e+20, "600 K": 1e+21, "900 K": 1e+21}, "seebeck_coefficient_at_that_power_factor_microvolt_per_K": {"300 K": -173, "600 K": -118, "900 K": -160}, "gap_of_these_bands_eV": 3.27}, "structure": {"cell": {"a": 5.779, "c": 28.181}, "sites": [["Ba", "3a", 0, 0, 0], ["Ba", "3a", 0, 0, 0.1505], ["Ba", "3a", 0, 0, 0.4218], ["Ba", "3a", 0, 0, 0.5782], ["Ta", "3a", 0, 0, 0.2883], ["Ta", "3a", 0, 0, 0.7105], ["W", "3a", 0, 0, 0.8671], ["O", "9b", 0.1634, 0.8366, 0.7418], ["O", "9b", 0.1639, 0.8361, 0.3269], ["O", "9b", 0.1654, 0.8346, 0.9137], ["O", "9b", 0.1754, 0.8246, 0.5026]], "relaxed_in": "r²SCAN", "starting_structure": "a guess, made by putting other elements into another crystal's structure, and relaxing or resizing it with learned potentials"}, "ground_state": {"method": "r²SCAN", "program": "dft", "energy_above_hull_meV_per_atom": 0, "magnetic_order": "none"}, "notes_on_the_results": {"notes": ["The bands have a gap of 3.27 eV, against a gap of 3.37 eV without spin–orbit coupling.", "Within 0.3 eV of their bottom, the conduction bands have minima at Γ (one valley) and at the zone-boundary point k = (0, 0, 1.5) (one valley, 0.21 eV higher). Here k is in the reciprocal axes of the conventional cell. Valleys with a barrier of under 15 meV between them count as one. Where two bands cross, the interpolation can make the crossing look like a valley.", "The sums count the calculated bands' states within 1.2 eV of the band edges, with BoltzTraP2's limit on the Fermi function's argument (fd._FD_XMAX) set to 60. For the second set, our script finds the mean squared velocity at each energy in bins of 0.005 meV, on up to eight randomly shifted k-meshes.", "BoltzTraP2 interpolated the bands from 164 k-points that symmetry leaves distinct, and misses further points near the edges by about 2 meV. The crystal's lattice planes lie up to 9.4 Å apart, so each k-point near a band edge was put on a line of 16 across the zone, at right angles to those planes. As a check, the sums were repeated with lines of half as many, and with a Fourier series that is smoother from one line to the next, each time with other random shifts. That changes the given tables of Seebeck coefficients and conductivities by 1% or less, with a coefficient's size taken as at least 86 μV/K and at most 500.", "The values without an axis are for grains of all orientations side by side. It can conduct under 5% as well along c as it does at best, so the coefficient there is of little use.", "The highest power factor is sought among the dopings of 10¹⁷ to 10²¹ per cm³ that give the coefficient the carriers' own sign, and leave the Fermi level within 0.5 eV of the gap. At 600 and 900 K it is still rising at one of those limits."]}, "run_times": {"this_property": ["r²SCAN+SOC single point with band energies, 2 runs (19 atoms, 32 k-points): 24 s (bands at 58 k-points) and 33 s (bands at 28 k-points) on 16 vCPUs.", "r²SCAN+SOC single point with band energies (19 atoms, 32 k-points, bands at 112 k-points): 80 s on 16 vCPUs (Intel Xeon).", "BoltzTraP2, band interpolation and Boltzmann transport, 3 runs (19 atoms, 32 bands): from 34 s (84 irreducible k-points) to 38 s (164 irreducible k-points) on 4 vCPUs (AMD EPYC), summing to 1.8 min.", "BoltzTraP2, band interpolation and search for valleys (19 atoms, 32 bands, 58 irreducible k-points): 3 s on 4 vCPUs (AMD EPYC).", "Together these used 44 vCPU-minutes."]}}